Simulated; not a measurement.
{"formula": "MgHg2CdTe4", "space_group": "I-42m", "property": "vacancy", "of": {"defect": "Mg vacancy", "charge": 0}, "method": {"name": "r²SCAN+rVV10 supercell, relaxed in a fixed cell", "program": "dft", "known_error": "In 25 pure metals the vacancy's energy was 0.3 eV from the measured one on average and up to 1.1 eV off, and five vacancies other than O's in compounds with a gap were 0.2 to 1.1 eV too low; no alloy or metallic compound was checked, and of magnetic compounds only two oxides, whose O vacancies were 0.3 and 0.9 eV too high."}, "notes": ["It is in a supercell of 64 atoms that repeats every 13.0 Å.", "In the compound the chemical potential of Mg is at most its element's, and wherever it is lower, the vacancy costs less by as much.", "Only the neutral defect was calculated, though in a crystal with a gap a charged one may cost less.", "The values leave out spin–orbit coupling.", "The remaining notes are on the crystal's structure and ground state.", "The ground state's two gaps alone don't show whether spin–orbit coupling has inverted the bands.", "Without spin–orbit coupling, a narrow gap in r²SCAN+rVV10 of a compound of Sb, Te, Hg or Tl can be too wide as well as too narrow.", "With spin–orbit coupling a gap in r²SCAN+rVV10 is usually too narrow, unless the bands are inverted, so it needn't be nearer the real one than the gap without."], "caution": "Some of these results are doubtful; see the notes after them.", "structure": {"cell": {"a": 6.513, "c": 12.954}, "sites": [["Mg", "2a", 0, 0, 0], ["Hg", "4d", 0, 0.5, 0.25], ["Cd", "2b", 0, 0, 0.5], ["Te", "8i", 0.2475, 0.2475, 0.1231]], "relaxed_in": "r²SCAN+rVV10", "starting_structure": "a calculated one from the Alexandria database"}, "values": {"formation_energy_with_its_atom_put_in_its_element_eV": 3.32, "element_as": "hcp Mg (space group P6_3/mmc)", "change_of_net_moment_muB": 0.0}, "ground_state": {"method": "r²SCAN+rVV10", "program": "dft", "energy_above_hull_meV_per_atom": 11, "magnetic_order": "none"}, "notes_on_the_results": {"notes": ["With no atom moved, it would take 3.88 eV in a run without spin, and perhaps far less with spin.", "Relaxing moves the nearest atoms: 4 Te by 0.27 to 0.66 Å inwards. The only distance that shortens by 0.4 Å or more, to under 3.6 Å, is Te–Te, from 4.53 to 2.81 Å. Further out, 2 Hg move by 0.7 Å.", "The crystal's gap in r²SCAN+rVV10 is 0.72 eV, and the vacancy leaves no level deep in it, and no free electrons or holes.", "A learned potential (PET-OMat) gave DFT its first guess, and found no other low minimum by pushing the atoms around this vacancy. Two further starting structures for DFT had a new bond between two of the vacancy's anions. One of those gave the lowest form. Also relaxed: the same site from its first guess, 0.03 eV higher (its largest move is Te's 0.33 Å); the same site from a starting structure with bonded anions, 0.29 eV higher (its largest move is Te's 0.87 Å and its shortest new contact is Te–Te at 2.81 Å)."]}, "run_times": {"this_property": ["The learned potential PET-OMat, relaxations of a supercell with a vacancy (63 atoms, 1 defect position): 24 s on 16 vCPUs (AMD EPYC).", "r²SCAN+rVV10 relaxation in a fixed cell, 5 runs (9 k-points): from 50 s (63 atoms, 5 steps) to 2.6 min (63 atoms, 8 steps) on 16 vCPUs (AMD EPYC), summing to 6.8 min.", "r²SCAN+rVV10 single point, 11 runs (63 atoms): from 37 s (9 k-points) to 1.8 min (9 k-points, spin-polarised) on 16 vCPUs, summing to 13 min.", "r²SCAN+rVV10 single point (8 atoms, 72 k-points): 6 s on 4 vCPUs (Intel Xeon 6975P-C).", "Together these used 5.5 vCPU-hours.", "Its runs, timed or not, include those on the perfect crystal, but not any shared ones behind its element's energy."]}}